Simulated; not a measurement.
{"formula": "Fe5Ni2Ir", "space_group": "I4/mmm", "property": "orbital make-up of the electronic states", "method": {"name": "r²SCAN, with Löwdin's projections of the states", "program": "our DFT code", "known_error": "In our tests on 61 crystals, our DFT code and VASP agreed within 0.05 eV on a centre and 1 point on a share nine times in ten, but another choice of orbitals often changes a share by 10 to 60% of itself, and typically moves a centre by 0.1 eV, or by 0.3 for an early metal's d and 0.7 for a metal's p."}, "notes": ["Our DFT code projects the states on free atoms' orbitals, made orthogonal by Löwdin's method, and our own script averages over energy, so counts and shares are approximate.", "A shell's centre is the mean energy of the middle 80% of its filled states, over all its element's atoms, and its marks are the means around their 10% and 90% points. Its count includes its share of the bonds, so a formally empty shell has one too.", "Energies are from the Fermi level, and states are counted down to −12 eV. A shell may have gaps between its marks, so its centre is a mean and needn't be a level. Weight in a distant band can pull a mark far out, and the centre too.", "Densities of states are of both spins, and are converged to about 5%, except beside narrow peaks and in dips. Those at the Fermi level are averaged over about 0.1 eV, so beside a steep edge they take in its tail.", "The rest of the states lies in shells that aren't named, such as most elements' outer s, or in no orbital, as between the atoms. Most metals' empty p shells aren't projected on, so their neighbours' counts and shares take in part of that weight.", "These states are calculated without spin–orbit coupling, which would split Ir 5d.", "The remaining notes are on the crystal's structure and ground state.", "r²SCAN puts the magnetic metals Cr, Fe and Co too low in energy beside many of their compounds, so one that has been made can seem unstable, most of all where that element is among its competing phases.", "The magnetic orders were compared without spin–orbit coupling, which is strong on Ir, and can change which is lowest.", "r²SCAN can give a metal moments that are too large, or that the real one lacks, and can choose the wrong order."], "caution": "The crystal's structure or ground state is in some doubt; see the notes after the results.", "structure": {"cell": {"a": 5.578, "c": 6.261}, "sites": [["Fe", "2a", 0, 0, 0], ["Fe", "8f", 0.25, 0.25, 0.25], ["Ni", "4c", 0, 0.5, 0], ["Ir", "2b", 0, 0, 0.5]], "relaxed_in": "r²SCAN", "starting_structure": "a calculated one from the Alexandria database"}, "values": {"filled_shells": {"Fe 3d": {"electrons_per_atom": 6.6, "centre_eV": -3.25, "lower_mark_eV": -5.3, "upper_mark_eV": -1.1}, "Ni 3d": {"electrons_per_atom": 8.8, "centre_eV": -2.63, "lower_mark_eV": -4.5, "upper_mark_eV": -1.3}, "Ir 5d": {"electrons_per_atom": 8.2, "centre_eV": -3.74, "lower_mark_eV": -5.9, "upper_mark_eV": -1.4}}, "states_at_the_fermi_level_per_eV_per_atom": 0.77, "mean_states_per_eV_per_atom_in_ranges_from_the_fermi_level": {"−1.5 to 0 eV": 0.72, "−0.3 to 0 eV": 0.58, "0 to 0.3 eV": 0.96, "0 to 1.5 eV": 0.95}, "shares_at_the_fermi_level_percent": {"Fe 3d": 56, "Ni 3d": 27, "Ir 5d": 4, "the rest": 13}, "states_at_the_fermi_level_per_eV_per_atom_of_its_element": {"Fe 3d": 0.68, "Ni 3d": 0.83, "Ir 5d": 0.24}}, "ground_state": {"method": "r²SCAN", "program": "our DFT code", "energy_above_hull_meV_per_atom": 64, "magnetic_order": "ferromagnetic"}, "notes_on_the_results": {"notes": ["Within 1.5 eV of the Fermi level the density of states, per eV and atom and averaged over about 0.1 eV, is highest (1.38) at +1.35 eV. Within 1.5 eV of the Fermi level it is lowest (0.53) at −0.30 eV.", "The remaining notes are on the crystal's structure and ground state.", "The crystal's relaxation moved far from the starting structure."]}, "run_times": {"this_property": ["Our DFT code, r²SCAN single point with density of states (8 atoms, 9×9×9 k-mesh, 17×17×17 k-mesh for the density of states, spin-polarised): 44 s on 16 vCPUs (Intel Xeon)."]}}